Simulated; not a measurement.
{"formula": "NiBiAs", "space_group": "P2_1/c", "property": "band gap", "method": {"name": "HSE06, without phonons or spin–orbit coupling, but for the values that name the coupling", "program": "dft", "known_error": "In our tests HSE06 closed several narrow gaps, of up to 0.3 eV, and an optical one of 0.75 eV. A zero can also be false where the real crystal has a lower symmetry."}, "values": {"band_gap_eV": 0.0, "band_gap_with_spin_orbit_eV": 0.0}, "structure": {"cell": {"a": 6.443, "b": 6.315, "c": 6.469, "beta": 115.62}, "sites": [["Ni", "4e", 0.1947, 0.0206, 0.1994], ["Bi", "4e", 0.3476, 0.6363, 0.1333], ["As", "4e", 0.1472, 0.1412, 0.8364]], "relaxed_in": "r²SCAN", "starting_structure": "a calculated one from the Alexandria database"}, "ground_state": {"method": "r²SCAN", "program": "dft", "energy_above_hull_meV_per_atom": 83, "band_gap_eV": 0.0, "band_gap_with_spin_orbit_eV": 0.0, "magnetic_order": "none"}, "notes_on_the_results": {"notes": ["When HSE06 is made self-consistent with spin–orbit coupling, there is still no gap."]}, "run_times": {"this_property": ["HSE06 single point with band energies (12 atoms, 72 k-points, bands at 11 k-points): 74 s on 16 vCPUs (Intel Xeon).", "r²SCAN+SOC single point with band energies (12 atoms, 120 k-points, with a search for the band edges over many further k-points): 59 s on 16 vCPUs (Intel Xeon).", "HSE06+SOC single point with band energies (12 atoms, 72 k-points, bands at 4 k-points): 6.2 min on 32 vCPUs (Intel Xeon).", "Together these used 3.9 vCPU-hours."]}}